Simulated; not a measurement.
{"step": "HfNCl2* → HfCl2* + N*", "face": "HfN(100)", "about": "Part of a network of reactions for the thermal atomic layer deposition of HfN on itself. The slab was cut from the crystal at rev-vdW-DF2's lattice (a = 4.529 Å), and is 6.9 Å thick, with its lowest 50% of atoms held and Hf and N outermost. In rev-vdW-DF2 it had the lowest surface energy of 6 endings with the film's own formula, of 6 low-index faces that aren't polar, each in its smallest cell. In rev-vdW-DF2's tests of this slab with Cl, CO and an adatom, a finer k-mesh than the energies' moved an energy of adsorption by up to 0.02 eV (1.1%), a wider cell (where the site was the same) by 0.01 eV (0.6%), and more held layers by 0.07 eV (3.0%), where the percentages are of those energies' mean size. Its low work function can bring the program's warning of density in the vacuum, but 7.5 Å more vacuum moved the energies of NH₃, NH₂ and Br by at most 0.001 eV (0.1% of their binding). Vibrations are taken on a rigid slab, so by the reduced mass the stretch of a bond to one of its N, other than H's, can be a quarter or more too low.", "method": "Plane-wave PAW DFT in our DFT code. rev-vdW-DF2 made the structures and vibrations, from starts that learned potentials proposed, and r²SCAN+rVV10, optB88-vdW and RPBE are single points on those structures. optB88-vdW is close kin to rev-vdW-DF2, so their agreement shows little, and RPBE has no dispersion, so it binds large fragments too weakly. A star marks what is adsorbed. Each fragment is alone in its cell on a clean face, where a film that grows is crowded and rough. Energies are electronic, with no zero-point energy unless they say so. The slab is Hf40N40, with its lowest 40 atoms held, in a cell of 1.03 nm² by 25 Å, with a dipole correction. Its k-mesh is 2×2 shifted for structures and 3×3 for energies, which are extrapolated from a Gaussian smearing of 0.2 eV. Each energy had a search for lower electronic states. rev-vdW-DF2's also tested for a magnet, and the other methods have spin only where it found one. Wavenumbers are with the slab held still, so by the reduced mass the stretch of a bond to one of its atoms is too low, by up to about half where that atom is much the lighter. Reactants and products are each at their lowest found, and apart, from runs that aren't among those timed here. Atoms count as bonded within 1.22 times the sum of their covalent radii plus 0.1 Å, and hollows of different stacking aren't told apart.", "search": "The learned potential PET-MAD began 18 scans and 40 guesses with the bonds half made, and refined the lowest, which it also tried at 24 other places. Another learned potential climbed from 32 copies of the lowest tops. DFT tried 2 of the lowest paths, and a lower one may exist. Moves between sites and conformers are taken to be faster than the step. One calculator jumped between all these structures, which is the likely cause of any warning on its trajectory's energy.", "known_errors": ["Against 15 barriers of small molecules on Ru, Rh, Ir and NiAl, derived from measurements (three are those of functionals that match molecular beams, one of them RPBE), the mean absolute error was 0.41 eV (46% of the mean size) in rev-vdW-DF2, 0.50 (55%) in r²SCAN+rVV10, 0.35 (39%) in optB88-vdW and 0.16 (18%) in RPBE. On average rev-vdW-DF2 put the 7 from the gas 0.56 eV (77%) too low, the 5 splittings on the surface 0.29 eV (31%) too low and the 3 recombinations 0.28 eV (22%) too high. In rev-vdW-DF2, 29 differences between them of over 0.2 eV (0.87 on average) were 58% off, and 86% had the right sign. So rev-vdW-DF2 missed our pass mark (0.2 eV and 25%, with differences under 50% off and 85% right in sign). RPBE met it. Trends between faces are barely tested. No measured case had a halogen, a precursor or a large ligand, or was on Mo or a silicide.", "In all 26 whole reactions that were checked against tabulated enthalpies (of metal halides, carbonyls and RuO₄), all four methods put the way from the gaseous precursor to the film too far uphill, by a mean 1.6 to 1.9 eV a molecule (47% to 57% of the mean size). Their spread doesn't show this error, and how it's shared among the steps is unknown.", "A random 162 steps were searched again on PET-MAD alone, about three times as hard and from another seed. In rev-vdW-DF2 its top was over 0.1 eV lower (about 14% of a typical barrier) in 24, and that much higher in 11. Only 10 of the lower ones were converged saddles that lead to the products, and those were at most 0.5 eV lower.", "As a test of the program alone, VASP made r²SCAN+rVV10 single points on the same structures for 1099 steps of smaller fragments without spin. Its barriers differed from our DFT code's by a mean 0.004 eV (0.6% of their mean size), and by at most 0.03."], "outcome": "The top is a saddle that was converged on DFT's forces, with a negative curvature along its mode. DFT relaxations from its two sides gave the structures before and after it. Those could stop at 0.05 eV/Å, so either may be a shelf and no true minimum.", "top_above_the_reactants_eV": {"rev-vdW-DF2": 3.09, "r²SCAN+rVV10": 3.08, "optB88-vdW": 3.02, "RPBE": 3.12, "range": "0.10 eV, 3% of their mean size (0.07 eV without RPBE)"}, "reaction_energy_eV": {"rev-vdW-DF2": 2.39, "r²SCAN+rVV10": 2.31, "optB88-vdW": 2.29, "RPBE": 2.37, "range": "0.10 eV, 4% of their mean size (0.10 eV without RPBE)", "signs": "agree"}, "rates": {"about": "By transition-state theory, at kT/h over the highest in free energy of the top and the two sides, with no tunnelling, diffusion or count of equivalent paths. Where two fragments meet, a constant is per site, and is to be multiplied by both coverages. The adsorbate's atoms vibrate harmonically on a rigid slab, with imaginary modes and those under 50 cm⁻¹ raised to that, which understates the entropy of what is loosely bound.", "°C": [200, 300, 400], "forward": {"rev-vdW-DF2_zero_point_change_to_the_top_eV": -0.04, "rev-vdW-DF2_prefactor_over_the_top_at_300_°C_per_s": "4.5e+12", "log10_rate_constant_per_s": {"rev-vdW-DF2": [-19.9, -14.2, -10.2], "r²SCAN+rVV10": [-19.8, -14.1, -10.1], "optB88-vdW": [-19.1, -13.6, -9.6], "RPBE": [-20.2, -14.4, -10.4], "range": [1.1, 0.8, 0.8], "range_without_RPBE": [0.8, 0.6, 0.6]}}, "backward": {"rev-vdW-DF2_zero_point_change_to_the_top_eV": -0.02, "rev-vdW-DF2_prefactor_over_the_top_at_300_°C_per_s": "3.3e+12", "log10_rate_constant_per_s": {"rev-vdW-DF2": [5.3, 6.6, 7.5], "r²SCAN+rVV10": [4.5, 6.0, 7.0], "optB88-vdW": [5.0, 6.4, 7.3], "RPBE": [4.7, 6.1, 7.1], "range": [0.8, 0.6, 0.5], "range_without_RPBE": [0.8, 0.6, 0.5]}}}, "in_rev-vdW-DF2": {"apart": {"HfNCl2*": "Hf to 4 Hf and 1 N; Cl to 1 Hf (×2); N to 1 Hf", "HfCl2*": "Hf to 4 Hf and 1 N; Cl to 1 Hf (×2)", "N*": "N to 2 Hf"}, "along_the_path": {"before": {"eV_against_the_top_on_the_structures_mesh": -3.06, "parting_Hf1–N4_Å": 1.86, "bonded": "Hf to 4 Hf and 1 N; Cl to 1 Hf (×2); N to 1 Hf"}, "top": {"eV_against_the_top_on_the_structures_mesh": 0.0, "parting_Hf1–N4_Å": 2.84, "bonded": "Hf to 4 Hf and 1 N; Cl to 1 Hf (×2); N to 2 Hf"}, "after": {"eV_against_the_top_on_the_structures_mesh": -0.51, "parting_Hf1–N4_Å": 3.9, "bonded": "Hf to 4 Hf and 1 N; Cl to 1 Hf (×2); N to 2 Hf"}}, "at_the_top": {"bonds_to_the_slab_Å": {"Hf1–N(s)": [2.12], "Hf1–Hf(s)": [2.9, 3.08, 3.21, 3.34], "Cl2–Hf(s)": [2.67], "Cl3–Hf(s)": [2.64], "N4–Hf(s)": [2.02, 2.1]}, "own_bonds_Å": {"Hf1–Cl2": 2.46, "Hf1–Cl3": 2.47}, "bader_charge_e": -1.42, "bader_charges_e": {"Hf1": 1.42, "Cl2": -0.73, "Cl3": -0.71, "N4": -1.4}, "work_function_eV": {"clean": 2.87, "with_it": 3.62}, "d_band_centre_of_the_bonded_atoms_when_clean_eV": 1.44, "moment_of_the_cell_μB": 0.56, "largest_move_of_a_slab_atom_Å": 0.59, "wavenumbers_cm-1": "90i 69 80 88 151 156 166 236 278 286 321 560", "structure_Å": "Hf1 0.00 0.00 2.09; Cl2 -2.23 0.88 2.67; Cl3 2.07 -1.26 2.56; N4 1.92 2.05 1.63; Hf(s) -2.31 0.80 0.00; Hf(s) 0.70 1.91 0.02; Hf(s) 1.79 -1.28 -0.07; Hf(s) -1.30 -2.25 -0.01; N(s) -0.23 -0.17 -0.01; Hf(s) 3.46 2.67 0.35"}}, "run_times": ["a search for a fragment's poses with the learned potential PET-MAD (84 atoms): 306 s on 16 vCPUs (Intel Xeon).", "a search for a step's saddles with the learned potential PET-MAD (84 atoms): 688 s on 16 vCPUs (AMD EPYC).", "rev-vdW-DF2 search for a saddle and its ends in our DFT code, with the learned potential PET-MAD choosing the steps (84 atoms): 6,472 s on 16 vCPUs (Intel Xeon).", "rev-vdW-DF2 relaxation of a slab in our DFT code (80 atoms): 41 s on 16 vCPUs (AMD EPYC).", "rev-vdW-DF2 single point on a slab in our DFT code, with a search for lower electronic states, 3 runs (80 to 84 atoms): 50 to 900 s each on 16 vCPUs (AMD EPYC, Intel Xeon).", "r²SCAN+rVV10 single point on a slab in our DFT code, with a search for lower electronic states, 2 runs (80 to 84 atoms): 185 to 1,473 s each on 16 vCPUs (AMD EPYC, Intel Xeon).", "optB88-vdW single point on a slab in our DFT code, with a search for lower electronic states, 2 runs (80 to 84 atoms): 68 to 695 s each on 16 vCPUs (AMD EPYC, Intel Xeon).", "RPBE single point on a slab in our DFT code, with a search for lower electronic states, 2 runs (80 to 84 atoms): 60 to 637 s each on 16 vCPUs (AMD EPYC).", "searches for saddles and their ends with a learned potential, and not DFT (84 atoms): 22 s on one shared H100.", "rev-vdW-DF2 force constants of an adsorbate by finite differences in our DFT code (84 atoms): 1,701 s on 16 vCPUs (Intel Xeon)."]}